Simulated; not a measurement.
{"formula": "HfZrO", "space_group": "P3m1", "property": "band gap", "method": {"name": "HSE06, without phonons or spin–orbit coupling", "program": "dft", "known_error": "In our tests HSE06 closed several narrow gaps, of up to 0.3 eV, and an optical one of 0.75 eV. A zero can also be false where the real crystal has a lower symmetry."}, "notes": ["The calculation keeps the crystal's symmetry, so it could miss a gap that needs orbitals or charges to order, or atoms to pair."], "structure": {"cell": {"a": 3.238, "c": 5.183}, "sites": [["Hf", "1a", 0, 0, 0], ["Zr", "1b", "1/3", "2/3", 0.4727], ["O", "1c", "2/3", "1/3", 0.7429]], "relaxed_in": "r²SCAN", "starting_structure": "a calculated one from the Alexandria database"}, "values": {"band_gap_eV": 0.0}, "ground_state": {"method": "r²SCAN", "program": "dft", "energy_above_hull_meV_per_atom": 72, "band_gap_eV": 0.0, "band_gap_with_spin_orbit_eV": 0.0, "magnetic_order": "none"}, "notes_on_the_results": {"notes": ["The remaining notes are on the crystal's structure and ground state.", "Another structure of this formula, one from Alexandria in space group P2_1/c, lies 50 meV per atom below the crystal."]}, "run_times": {"this_property": ["HSE06 single point with band energies (3 atoms, 450 k-points, bands at 6 k-points): 20 s on 16 vCPUs (AMD EPYC)."]}}